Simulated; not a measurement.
{"formula": "CsKMo3O10", "space_group": "P-1", "property": "spin–orbit splittings at the band edges", "method": {"name": "r²SCAN with spin–orbit coupling", "program": "dft", "known_error": "In our tests on 11 semiconductors with no atom heavier than tellurium, r²SCAN's split-off energies were typically 5% under the measured ones (in Carrier and Wei, arXiv:cond-mat/0403409), while its gaps are usually too narrow, and its spin splittings have had only one test against measurement (Sakano et al., arXiv:1205.3005)."}, "notes": ["The bands, and so the gap, were made self-consistent with spin–orbit coupling, with no atom moved.", "The crystal has an inversion, which with time reversal keeps every level twofold, so no band's spins are split.", "Coordinates of k are in the reciprocal axes of the conventional cell.", "The remaining notes are on the crystal's structure and ground state.", "In a wide-gap oxide of Ti, V, Nb, Ta, Mo or W, the gap in r²SCAN is typically 0 to 15% below the measured edge of absorption, by our tests."], "structure": {"cell": {"a": 8.251, "b": 8.356, "c": 8.532, "alpha": 64.23, "beta": 86.19, "gamma": 74.15}, "sites": [["Cs", "2i", 0.1895, 0.2676, 0.4143], ["K", "2i", 0.3443, 0.526, 0.7756], ["Mo", "2i", 0.0509, 0.1988, 0.9623], ["Mo", "2i", 0.2723, 0.8342, 0.3072], ["Mo", "2i", 0.4656, 0.9317, 0.8574], ["O", "2i", 0.0857, 0.3769, 0.774], ["O", "2i", 0.0954, 0.8981, 0.1299], ["O", "2i", 0.0997, 0.6933, 0.9421], ["O", "2i", 0.1491, 0.8517, 0.4715], ["O", "2i", 0.2389, 0.1246, 0.1115], ["O", "2i", 0.2506, 0.0317, 0.814], ["O", "2i", 0.3442, 0.6, 0.372], ["O", "2i", 0.4536, 0.9065, 0.3594], ["O", "2i", 0.4805, 0.843, 0.0964], ["O", "2i", 0.491, 0.269, 0.1692]], "relaxed_in": "r²SCAN", "starting_structure": "a measured one from the Crystallography Open Database"}, "values": {"r²SCAN_gap_without_the_coupling_eV": 3.71, "r²SCAN_gap_with_the_coupling_eV": 3.7, "valence_top_at": "near k = (0.04, −0.02, 0.33)", "conduction_bottom_at": "near k = (0.29, −0.35, 0)", "valence_spin_splitting_meV": 0, "valence_spin_splitting_coefficient_α_eV_Å": 0, "conduction_spin_splitting_meV": 0, "conduction_spin_splitting_coefficient_α_eV_Å": 0}, "ground_state": {"method": "r²SCAN", "program": "dft", "energy_above_hull_meV_per_atom": 0, "magnetic_order": "none"}, "notes_on_the_results": {"notes": ["Without the coupling, neither edge is a threefold level that lies clear of the other bands, so no split-off energy is given."]}, "run_times": {"this_property": ["r²SCAN+SOC single point with band energies (30 atoms, 3×3×3 k-mesh, with a search for the band edges over many further k-points): 35 s on 16 vCPUs (AMD EPYC)."]}}